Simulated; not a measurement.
{"formula": "ScCoAl5", "space_group": "P4/mmm", "property": "lattice thermal conductivity", "of": {"temperature_K": 300}, "method": {"name": "the phonons' Boltzmann equation with three-phonon, four-phonon and isotope scattering but none by electrons, and wave-like tunnelling between branches, on forces from r²SCAN", "program": "The DFT code, phono3py 4.13 and FourPhonon 1.3, with our own scripts for the force constants", "known_error": "In our test on six metals, against the lattice's part in published calculations that have the electrons' scattering, three came within 15% and three were about 2 to 4 times too high, and four carbides and nitrides that we checked for their high values were 4 to 9 times too high."}, "notes": ["The crystal is taken as perfectly ordered, and any mixing of its elements on one kind of site, as in a solid solution, would usually lower the conductivity, and greatly if their masses differ widely.", "The conductivity is a mean over directions, for the perfect lattice as it is at 0 K, whether or not that survives to this temperature.", "The force constants were fitted to the forces in 98 randomly displaced supercells, without the long-range forces of Born charges, which need a gap.", "In r²SCAN the crystal has no gap, or one of under 0.1 eV. Heat that electrons carry, which is most of a good metal's, is left out, and so is their scattering of phonons. In our test, InAs, InSb and black phosphorus, whose calculated gaps are under 0.1 eV, came within 13% of their measured conductivities. Cu, TiC and θ-TaN came within 15% of the lattice's part in published calculations that have that scattering, but W was 4 times as high. Al was about 2 to 3.5 times as high as published even without it.", "The strongest bonds set the cubic forces' share, which says little of a loosely held atom.", "The carriers' medians are weighted by the heat that each mode carries, and that of the free path needn't be the product of the other two. These medians follow whichever modes still carry the heat, so more scattering can raise them.", "Branches are counted from the lowest at each wavevector.", "The phonons' mesh has 1,521 wavevectors, and a listed mode's share of the heat is that of all its equivalent wavevectors together. The modes nearest Γ also stand for the longer waves that the mesh misses, so their shares, and those of the lowest frequencies, depend on the mesh.", "Tunnelling between branches is in the conductivity, and is left out of the shares of the heat and of the medians. Tunnelling isn't calculated again for any figure in grains, with one isotope or without four-phonon scattering.", "The grains' walls are taken to scatter every phonon.", "The heat capacity and the diffusivity too are the vibrations' alone.", "The supercells' electrons are smeared by 0.2 eV, which weakens any anomaly that comes from the Fermi surface.", "Wavevectors q are in the reciprocal axes of the conventional cell."], "structure": {"cell": {"a": 4.103, "c": 6.632}, "sites": [["Sc", "1a", 0, 0, 0], ["Co", "1b", 0, 0, 0.5], ["Al", "1c", 0.5, 0.5, 0], ["Al", "4i", 0, 0.5, 0.3056]], "relaxed_in": "r²SCAN", "starting_structure": "a calculated one from the Alexandria database"}, "values": {"conductivity_W_per_m_K": 13, "conductivity_by_axis_W_per_m_K": {"a": 14, "b": 14, "c": 11}, "isotopically_pure_conductivity_W_per_m_K": 13, "conductivity_in_100_nm_grains_W_per_m_K": 8.7, "lattice_thermal_diffusivity_mm2_per_s": 5.7, "isochoric_heat_capacity_MJ_per_m3_K": 2.27, "heat_carriers": {"median_free_path_nm": 30, "median_speed_km_per_s": 4.2, "median_lifetime_ps": 7.1, "percent_of_heat_capacity_that_carries_half_the_heat": 1.8}, "frequency_below_which_heat_is_carried_cm-1": {"50%": 113, "90%": 248}, "percent_of_heat_by_frequency_cm-1": {"0 to 50": 19, "50 to 100": 22, "100 to 150": 25, "150 to 200": 13, "200 to 250": 11, "250 to 300": 6, "over 300": 4}, "percent_of_heat_by_branch": {"1": 20, "2": 22, "3": 28, "4": 4, "5": 5, "6": 2, "7 to 21": 18}, "modes_that_carry_the_most_heat": [{"branch": 3, "at": "q = (1/13, 0, 0)", "equivalent_wavevectors": 4, "frequency_cm-1": 50, "speed_km_per_s": 7.9, "lifetime_ps": 45, "percent_of_heat": 4.1}, {"branch": 2, "at": "q = (1/13, 0, 1/9)", "equivalent_wavevectors": 8, "frequency_cm-1": 41, "speed_km_per_s": 4.8, "lifetime_ps": 55, "percent_of_heat": 3.0}, {"branch": 3, "at": "q = (0, 0, 1/9)", "equivalent_wavevectors": 2, "frequency_cm-1": 43, "speed_km_per_s": 7.7, "lifetime_ps": 76, "percent_of_heat": 2.8}, {"branch": 3, "at": "q = (1/13, 0, 1/9)", "equivalent_wavevectors": 8, "frequency_cm-1": 65, "speed_km_per_s": 7.6, "lifetime_ps": 17, "percent_of_heat": 2.4}, {"branch": 3, "at": "q = (1/13, 1/13, 0)", "equivalent_wavevectors": 4, "frequency_cm-1": 67, "speed_km_per_s": 7.4, "lifetime_ps": 27, "percent_of_heat": 1.8}, {"branch": 3, "at": "q = (1/13, 1/13, 1/9)", "equivalent_wavevectors": 8, "frequency_cm-1": 79, "speed_km_per_s": 7.3, "lifetime_ps": 14, "percent_of_heat": 1.6}, {"branch": 2, "at": "q = (1/13, 0, 0)", "equivalent_wavevectors": 4, "frequency_cm-1": 30, "speed_km_per_s": 4.7, "lifetime_ps": 48, "percent_of_heat": 1.6}, {"branch": 1, "at": "q = (1/13, 0, 0)", "equivalent_wavevectors": 4, "frequency_cm-1": 28, "speed_km_per_s": 4.5, "lifetime_ps": 53, "percent_of_heat": 1.6}], "heat_capacity_weighted_anharmonic_linewidth_percent_of_frequency": 0.76, "cubic_forces_at_classical_thermal_displacements_percent_of_harmonic": 14, "four_phonon_percent_of_heat_carrying_phonons_scattering": 5, "tunnelling_percent_of_conductivity": 1}, "ground_state": {"method": "r²SCAN", "program": "dft", "energy_above_hull_meV_per_atom": 0, "magnetic_order": "none"}, "notes_on_the_results": {"notes": ["The conductivity would be 6% higher without four-phonon scattering, and unchanged in the relaxation-time approximation.", "Our own correction for the longest sound waves, which phono3py's mesh samples poorly, gives 10% of the conductivity.", "A separate calculation of its harmonic spectrum, by frozen waves, found no imaginary mode at its own wavevectors."]}, "run_times": {"this_property": ["Drawing of randomly displaced supercells: 1 s on 4 vCPUs (AMD EPYC).", "r²SCAN single point, 102 runs: from 7 s (21 atoms, 60 k-points) to 65 s (35 atoms, 36 k-points) on 16 vCPUs, summing to 39 min.", "phono3py and FourPhonon, phonon Boltzmann transport with three-phonon scattering and randomly sampled four-phonon processes, after a fit of force constants to given forces (7 atoms, 1,521 three-phonon q-points): 2.7 min on 16 vCPUs (Intel Xeon).", "Together these used 11 vCPU-hours."]}}